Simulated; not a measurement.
{"material": "amorphous SiO₂/largely crystalline HfO₂ with an oxide layer of 75% Na and 25% Ta", "family": "dipole layers between amorphous silica and largely crystalline hafnia", "design": {"dopant": "Na", "codopant": "Ta", "share": 25}, "added_cations_1e14_per_cm2": {"Na": 5.44, "Ta": 1.81}, "method": "Learned potentials made this structure. NEP89 quenched the two films, and PET-MAD relaxed them, and then, with every mass set to 25 u, melted the middle of the stack at 5000 K, held it at 3200 K for 4.5 ps, cooled it to 1400 K in 9 ps and then to 100 K, and relaxed it. r²SCAN at 500 eV (PAW, Γ point, dipole correction) then relaxed it for up to 12 steps, towards 0.12 eV/Å. Atoms tagged 0 stayed where the potentials put them, and those tagged 2 moved as one body. The undoped stacks' and crystalline oxides' values were calculated beforehand in the DFT code, with the same PAW files. A threshold shift is the vacuum step of a blank, which is the same stack with a layer of HfO₂, less this stack's.", "check_against_measurements": "This method missed its check: for six elements, differences between mean shifts were 0.32 V off, where 0.25 was allowed and predicting no change gives 0.44. That supports a large change's direction, and not its size. The other quantities are unchecked. No measured shift was compared for Na.", "limits": "There is no silicon channel, gate metal or fixed charge, and the layer was put at the interface by hand. The potentials have no explicit long-range electrostatics. PET-MAD's energies favour large dipoles more than r²SCAN's do, so it probably exaggerates differences between layers. The slab's free faces can set its gap. The melt's height is fixed by an assumed volume for each oxide, which the added thickness mostly repeats.", "note": "This is one small glass. Its step scatters from glass to glass by 0.6 to 1.2 V, depending on the layer, so only the mean of many is a prediction. A state's shares are as the DFT code divides it among the atoms, and another division would give other shares.", "zero_of_the_shifts": "The blank only adds HfO₂ to HfO₂, which should shift nothing, yet its vacuum step lies 0.26 ± 0.05 V from that of the stack with no layer, for an unknown cause. So the zero of these shifts is unsure by about that much, and those from the blank were mostly more negative than the measured ones.", "threshold_shift_of_all_cells_V": {"mean": -1.334, "standard_error": 0.088, "cells": 127, "mean_from_the_stack_with_no_layer": -1.066}, "r2SCAN": {"vacuum_step_hafnia_less_silica_eV": 0.109, "slab_gap_eV": 3.982, "highest_filled_state_shares": {"O": 0.95, "Si": 0.0, "Hf": 0.05, "Na": 0.0, "Ta": 0.0}, "lowest_empty_state_shares": {"O": 0.59, "Si": 0.15, "Hf": 0.01, "Na": 0.04, "Ta": 0.2}, "threshold_shift_V": -1.404, "largest_force_left_eV_per_angstrom": 0.118, "dopants": {"Na": {"effective_coordination_number": 3.95, "oxygen_bond_angstrom": 2.339, "share_of_its_oxygens_on_Si": 0.55, "share_of_its_oxygens_on_Hf": 0.55}, "Ta": {"effective_coordination_number": 4.73, "oxygen_bond_angstrom": 1.91, "share_of_its_oxygens_on_Si": 0.4, "share_of_its_oxygens_on_Hf": 0.6}}, "Si_O_Si_bridges": 43, "oxygens_on_one_Si": 10, "O_O_bonds": 0}, "structure_from_the_learned_potentials": {"cell_angstrom": [10.5, 10.5, 28.0], "elements": "O O Si O O O O Si O O O Si O O O Si O Si Si O O O O O O O Si O Si Si O O O Si O O Si O Si O Si O O O O Si O O Si O Si O O O O Si O O Si O O Si Si O O Si Si O Si Si O O O O Hf O O O O O O O O O Hf Hf O Hf Hf O O Hf O Hf O O O Hf O Hf Hf O O O O O O Hf Hf O O O Hf Hf O O Hf O Hf O O Hf O O O Hf O O O O Hf Hf O Hf O O O Hf O O O O Hf Hf O Na O Na Na O Na O Na Ta Na O O Ta O O", "tags": "1000100110000110010010110010011010101111100110011111001110000100111100112212111222122212111221121121212122212211121212112222122111122211211121211111111111111111", "positions_angstrom": [[5.025, 5.995, 9.912], [10.329, 9.98, 5.272], [3.38, 1.358, 5.975], [6.757, 5.049, 8.169], [0.664, 9.729, 9.868], [6.169, 8.656, 5.472], [4.841, 9.188, 7.654], [2.806, 2.098, 11.967], [4.391, 6.125, 14.492], [3.032, 5.545, 5.047], [8.821, 7.913, 5.348], [7.364, 7.682, 6.015], [7.902, 3.769, 6.2], [8.161, 7.644, 10.354], [1.944, 6.636, 13.923], [0.332, 0.782, 6.09], [10.494, 8.426, 7.38], [4.027, 2.114, 9.065], [10.331, 9.633, 8.47], [9.469, 2.91, 8.196], [8.05, 2.107, 16.836], [4.723, 3.605, 8.796], [3.568, 6.753, 11.999], [4.711, 0.673, 9.566], [10.488, 4.592, 6.492], [1.016, 7.548, 5.081], [10.296, 3.3, 9.517], [3.54, 8.05, 5.709], [9.413, 3.357, 6.636], [4.703, 7.203, 10.936], [6.626, 7.08, 15.382], [0.295, 0.471, 7.694], [0.418, 1.923, 10.077], [10.304, 8.426, 5.75], [4.144, 8.568, 10.168], [1.853, 0.997, 5.655], [0.615, 0.525, 10.885], [9.318, 3.894, 10.675], [3.441, 7.19, 13.622], [7.566, 9.658, 12.087], [8.36, 0.54, 12.292], [9.912, 2.078, 5.768], [6.963, 6.157, 5.712], [4.006, 1.666, 12.946], [0.853, 4.486, 8.998], [3.625, 4.202, 5.813], [1.872, 6.428, 7.212], [1.991, 0.624, 11.71], [7.738, 8.537, 9.046], [6.471, 9.34, 9.58], [5.81, 4.646, 9.425], [9.926, 0.32, 11.965], [3.558, 1.579, 7.582], [3.666, 2.724, 5.124], [6.679, 4.047, 10.67], [4.959, 9.62, 9.188], [3.155, 2.481, 10.367], [4.324, 0.111, 5.508], [2.386, 6.914, 5.729], [5.187, 4.408, 6.18], [7.48, 7.823, 7.615], [7.55, 8.044, 11.85], [4.714, 9.126, 6.053], [2.556, 3.998, 7.036], [1.873, 3.229, 12.573], [7.957, 3.36, 11.436], [5.221, 6.452, 15.852], [3.764, 8.698, 13.921], [6.7, 4.818, 6.558], [1.29, 4.928, 7.448], [8.28, 7.339, 13.085], [8.789, 9.73, 8.846], [6.367, 5.756, 22.889], [1.117, 8.51, 21.128], [2.694, 3.326, 17.535], [1.109, 5.782, 20.937], [9.646, 8.634, 15.311], [1.161, 9.811, 17.318], [9.861, 4.64, 19.315], [4.621, 8.511, 21.116], [4.62, 0.536, 20.931], [6.368, 0.505, 22.884], [6.223, 4.581, 19.24], [2.865, 5.757, 22.883], [9.87, 9.629, 21.426], [8.116, 1.792, 22.521], [2.926, 4.654, 19.084], [8.116, 7.041, 22.518], [1.068, 0.753, 18.814], [2.846, 9.86, 19.308], [0.849, 4.728, 17.38], [4.617, 1.794, 22.515], [4.616, 3.26, 21.126], [4.621, 0.823, 18.782], [4.506, 2.485, 17.225], [9.867, 8.194, 22.953], [5.239, 5.178, 16.909], [8.019, 0.645, 18.799], [6.365, 8.197, 22.94], [4.789, 6.119, 18.833], [4.617, 7.046, 22.51], [8.28, 9.889, 17.315], [6.365, 2.946, 22.95], [6.307, 10.002, 19.312], [1.113, 3.257, 21.125], [9.864, 5.752, 22.889], [8.123, 8.506, 21.128], [1.259, 5.719, 15.554], [9.862, 4.376, 21.418], [9.864, 2.944, 22.946], [2.527, 4.142, 15.62], [9.79, 3.248, 15.376], [8.196, 6.064, 18.796], [2.864, 4.378, 21.418], [9.912, 9.881, 19.286], [2.87, 8.196, 22.94], [2.893, 8.711, 17.639], [9.87, 0.504, 22.897], [9.772, 3.321, 17.569], [1.402, 7.207, 16.942], [2.864, 2.946, 22.945], [2.87, 9.629, 21.414], [8.123, 0.53, 20.94], [4.618, 5.781, 20.933], [9.862, 5.813, 14.926], [1.115, 1.793, 22.517], [2.872, 0.505, 22.882], [4.423, 7.436, 16.895], [6.4, 1.932, 18.833], [2.944, 7.205, 19.036], [6.385, 3.405, 17.432], [6.367, 4.378, 21.42], [8.114, 3.253, 21.126], [1.114, 7.043, 22.517], [9.743, 1.876, 18.954], [8.064, 3.634, 13.032], [8.114, 5.781, 20.936], [1.152, 6.079, 18.876], [4.3, 10.128, 17.182], [9.997, 7.232, 18.982], [1.112, 0.534, 20.936], [7.818, 1.73, 11.311], [6.374, 9.629, 21.415], [9.858, 8.723, 17.482], [8.12, 4.584, 17.422], [6.358, 8.762, 17.354], [1.067, 2.145, 17.209], [1.223, 2.422, 14.579], [1.562, 5.292, 11.933], [2.811, 1.856, 19.038], [4.305, 0.162, 14.921], [8.168, 1.02, 13.849], [4.345, 3.658, 14.228], [8.123, 2.691, 14.776], [3.97, 10.009, 12.111], [8.563, 7.138, 17.02], [6.459, 7.123, 18.898], [8.604, 7.178, 15.03], [6.464, 3.371, 15.277], [5.99, 7.597, 11.82]]}, "structure_after_r2SCAN": {"cell_angstrom": [10.5, 10.5, 28.0], "elements": "O O Si O O O O Si O O O Si O O O Si O Si Si O O O O O O O Si O Si Si O O O Si O O Si O Si O Si O O O O Si O O Si O Si O O O O Si O O Si O O Si Si O O Si Si O Si Si O O O O Hf O O O O O O O O O Hf Hf O Hf Hf O O Hf O Hf O O O Hf O Hf Hf O O O O O O Hf Hf O O O Hf Hf O O Hf O Hf O O Hf O O O Hf O O O O Hf Hf O Hf O O O Hf O O O O Hf Hf O Na O Na Na O Na O Na Ta Na O O Ta O O", "tags": "1000100110000110010010110010011010101111100110011111001110000100111100112212111222122212111221121121212122212211121212112222122111122211211121211111111111111111", "positions_angstrom": [[4.955, 6.043, 9.79], [10.329, 9.98, 5.272], [3.38, 1.358, 5.975], [6.757, 5.049, 8.169], [0.632, 9.721, 9.878], [6.169, 8.656, 5.472], [4.841, 9.188, 7.654], [2.688, 2.185, 11.88], [4.194, 6.246, 14.274], [3.032, 5.545, 5.047], [8.821, 7.913, 5.348], [7.364, 7.682, 6.015], [7.902, 3.769, 6.2], [8.119, 7.687, 10.282], [1.743, 6.806, 13.696], [0.332, 0.782, 6.09], [10.494, 8.426, 7.38], [3.995, 2.143, 9.054], [10.331, 9.633, 8.47], [9.469, 2.91, 8.196], [7.871, 2.224, 16.662], [4.723, 3.605, 8.796], [3.423, 6.789, 11.812], [4.694, 0.722, 9.574], [10.488, 4.592, 6.492], [1.016, 7.548, 5.081], [10.278, 3.313, 9.518], [3.54, 8.05, 5.709], [9.413, 3.357, 6.636], [4.61, 7.239, 10.825], [6.461, 7.178, 15.133], [0.295, 0.471, 7.694], [0.333, 1.914, 10.076], [10.304, 8.426, 5.75], [4.096, 8.633, 10.09], [1.853, 0.997, 5.655], [0.537, 0.527, 10.893], [9.273, 3.953, 10.616], [3.255, 7.31, 13.406], [7.438, 9.7, 11.994], [8.25, 0.573, 12.208], [9.912, 2.078, 5.768], [6.963, 6.157, 5.712], [3.935, 1.812, 12.813], [0.85, 4.487, 8.992], [3.625, 4.202, 5.813], [1.872, 6.428, 7.212], [1.909, 0.677, 11.71], [7.716, 8.599, 9.004], [6.466, 9.429, 9.528], [5.771, 4.687, 9.398], [9.821, 0.298, 11.928], [3.558, 1.579, 7.582], [3.666, 2.724, 5.124], [6.624, 4.112, 10.642], [4.948, 9.68, 9.164], [3.024, 2.502, 10.266], [4.324, 0.111, 5.508], [2.386, 6.914, 5.729], [5.187, 4.408, 6.18], [7.48, 7.823, 7.615], [7.448, 8.086, 11.744], [4.714, 9.126, 6.053], [2.556, 3.998, 7.036], [1.727, 3.318, 12.422], [7.91, 3.401, 11.359], [5.046, 6.592, 15.616], [3.625, 8.815, 13.665], [6.7, 4.818, 6.558], [1.29, 4.928, 7.448], [8.206, 7.338, 12.909], [8.778, 9.775, 8.782], [6.187, 5.918, 22.618], [0.937, 8.672, 20.858], [2.53, 3.477, 17.308], [0.929, 5.944, 20.666], [9.496, 8.719, 15.062], [0.982, 9.96, 17.046], [9.677, 4.803, 19.05], [4.441, 8.674, 20.846], [4.44, 0.699, 20.661], [6.187, 0.668, 22.614], [6.049, 4.751, 18.979], [2.685, 5.919, 22.612], [9.69, 9.792, 21.155], [7.935, 1.955, 22.251], [2.764, 4.828, 18.831], [7.936, 7.204, 22.248], [0.896, 0.902, 18.552], [2.667, 10.028, 19.032], [0.698, 4.873, 17.154], [4.437, 1.956, 22.245], [4.436, 3.422, 20.856], [4.445, 0.981, 18.522], [4.328, 2.624, 16.974], [9.687, 8.356, 22.683], [5.04, 5.321, 16.669], [7.839, 0.795, 18.53], [6.185, 8.359, 22.67], [4.606, 6.296, 18.588], [4.437, 7.209, 22.24], [8.103, 10.035, 17.037], [6.185, 3.109, 22.679], [6.126, 10.157, 19.028], [0.933, 3.42, 20.855], [9.684, 5.915, 22.618], [7.943, 8.669, 20.858], [1.105, 5.84, 15.329], [9.682, 4.538, 21.148], [9.684, 3.107, 22.676], [2.363, 4.277, 15.377], [9.637, 3.333, 15.197], [8.011, 6.206, 18.549], [2.683, 4.54, 21.148], [9.732, 10.038, 19.009], [2.69, 8.358, 22.669], [2.716, 8.876, 17.37], [9.69, 0.666, 22.627], [9.614, 3.476, 17.358], [1.26, 7.344, 16.685], [2.684, 3.108, 22.675], [2.69, 9.791, 21.144], [7.942, 0.693, 20.67], [4.438, 5.944, 20.662], [9.711, 5.87, 14.743], [0.935, 1.955, 22.247], [2.691, 0.667, 22.612], [4.248, 7.598, 16.628], [6.216, 2.093, 18.604], [2.774, 7.386, 18.788], [6.194, 3.561, 17.212], [6.187, 4.54, 21.15], [7.933, 3.415, 20.855], [0.934, 7.206, 22.247], [9.578, 2.027, 18.72], [7.989, 3.706, 12.926], [7.934, 5.943, 20.666], [0.992, 6.258, 18.624], [4.116, 10.286, 16.908], [9.833, 7.389, 18.727], [0.932, 0.697, 20.666], [7.778, 1.772, 11.194], [6.193, 9.791, 21.144], [9.682, 8.882, 17.227], [7.945, 4.725, 17.161], [6.173, 8.925, 17.071], [0.906, 2.292, 16.97], [1.069, 2.504, 14.448], [1.344, 5.403, 11.798], [2.634, 2.024, 18.798], [4.159, 0.33, 14.704], [7.998, 1.068, 13.738], [4.215, 3.808, 14.063], [7.966, 2.751, 14.657], [3.958, 10.156, 11.955], [8.381, 7.28, 16.805], [6.283, 7.28, 18.627], [8.462, 7.242, 14.852], [6.311, 3.496, 15.074], [5.898, 7.615, 11.702]]}, "run_times": ["melt and quench of 2 cells with the learned potential PET-MAD, 64 runs (160 atoms): 1,994 to 6,026 s each on 4 vCPUs (AMD EPYC, Intel Xeon).", "r²SCAN relaxation, 127 runs (160 atoms): 106 to 1,113 s each on 16 vCPUs (AMD EPYC, Intel Xeon).", "HSE06 single point, 4 runs (160 atoms): 590 to 739 s each on 16 vCPUs (AMD EPYC, Intel Xeon)."]}